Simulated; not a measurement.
{"formula": "Sr2LaPt4Sn3", "space_group": "P-4m2", "property": "plasma frequency and Fermi velocity", "method": {"name": "r²SCAN", "program": "The DFT code and BoltzTraP2 26.3.1", "known_error": "In our tests on 28 metals, its plasma frequencies missed the measured ones by 13% in the median and were mostly too high, most of all in the magnets Fe and FeSn, at 1.7 and 2.6 times the measured."}, "notes": ["BoltzTraP2 interpolated the bands from 216 irreducible k-points. The sums over the Fermi surface are at 300 K, without spin–orbit coupling. The plasma frequency is Drude's, unscreened. All electrons are taken to have one mean free path λ, which isn't calculated. Correlations that make electrons heavier are left out."], "structure": {"cell": {"a": 4.752, "c": 10.988}, "sites": [["Sr", "2g", 0, 0.5, 0.2792], ["La", "1a", 0, 0, 0], ["Pt", "1c", 0.5, 0.5, 0.5], ["Pt", "1d", 0, 0, 0.5], ["Pt", "2g", 0, 0.5, 0.8544], ["Sn", "1b", 0.5, 0.5, 0], ["Sn", "2g", 0, 0.5, 0.6158]], "relaxed_in": "r²SCAN", "starting_structure": "a calculated one from the Alexandria database"}, "values": {"plasma_frequency_eV": 3.26, "rms_fermi_velocity_1e5_m_per_s": 4.78, "resistivity_times_mean_free_path_1e-16_ohm_m2": 23.4, "lowest_plasma_frequency_eV": 2.26, "highest_plasma_frequency_eV": 3.65, "resistivity_times_mean_free_path_along_best_axis_1e-16_ohm_m2": 18.9, "resistivity_times_mean_free_path_along_worst_axis_1e-16_ohm_m2": 45.4}, "ground_state": {"method": "r²SCAN", "program": "dft", "energy_above_hull_meV_per_atom": 75, "magnetic_order": "none"}, "notes_on_the_results": {"notes": ["The plasma frequency is 3.65 eV in the ab plane and 2.26 along c, with a root mean square of 3.26. On their own k-mesh, these sums have 0.44 states per eV and atom at the Fermi level.", "The resistivity times λ is 18.9 × 10⁻¹⁶ Ω m² in the ab plane and 45.4 along c, with a harmonic mean of 23.4."]}, "run_times": {"this_property": ["r²SCAN single point with band energies (10 atoms, 192 k-points, bands at 40 k-points): 31 s on 4 vCPUs (AMD EPYC).", "r²SCAN single point with band energies, 4 runs (10 atoms, 192 k-points): from 18 s (bands at 216 k-points) to 42 s (bands at 320 k-points) on 16 vCPUs (AMD EPYC), summing to 2.0 min.", "BoltzTraP2, band interpolation and Boltzmann transport, 3 runs (10 atoms, 6 bands): from 4 s (40 irreducible k-points) to 5 s (216 irreducible k-points) on 4 vCPUs (AMD EPYC), summing to 13 s.", "Together these used 35 vCPU-minutes."]}}